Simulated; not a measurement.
{"material": "amorphous HfSiO₄ on InAs", "family": "amorphous insulators on silicon, germanium and other cubic channels", "design": {"channel": "InAs", "host": "Si", "guest": "Hf", "share": 0.5, "nitrogen": 0}, "what": "one periodic stack of amorphous HfSiO₄ and InAs(001), with two interfaces", "formula": "Hf27In48As40O120Si27", "method": "A stack is periodic, with two abrupt interfaces on InAs(001), and has no native oxide, interlayer, hydrogen or fixed charge. Both of the channel's faces end in In. The insulator has just enough extra anions to take the electrons of the faces' cut bonds. The insulator was melted and quenched between the faces by the learned potential PET-MAD, with every mass set to 25 u, under restraints that keep the channel whole, its back bonds free of anions, the anions apart and the film unpolarised. Then r²SCAN relaxed it for up to about eight steps at one k-point, with the channel's inner planes held, and lined up the two sides by the potentials at their atoms. The insulator's edges are medians over 6 cells of the glass alone, which PET-MAD quenched and r²SCAN relaxed. They are from PBE0 with 1/ε∞ of exact exchange, in one snapshot of PET-MAD's zero-point and 300 K vibrations. The channel's edges are HSE06's at r²SCAN's lattice, with the valence edge raised as spin–orbit coupling raises r²SCAN's. The code is our DFT code, but for the channel's lattice and spin–orbit shift and the glass's ε∞, which are VASP's.", "check_against_measurements": {"summary": "This method failed its check, against internal photoemission from one group on 12 channels and photoemission from seven groups on silicon. Between channels, a change in the insulator's conduction edge over the channel's valence edge was 0.68 eV off (root mean square), where 0.5 was allowed and predicting no change gives 0.70. A change of insulator was 0.69 eV off for electrons, against 0.64, and 0.87 for holes, against 0.92. Without silica, both were about twice as far off as predicting no change. Against internal photoemission, the conduction edges of insulators other than silica lay 0.5 eV too low on silicon, on average, and 0.5 eV too high on germanium. Barriers for holes were 0.7 eV too high on average, and Al₂O₃'s and HfO₂'s on silicon 0.9 to 2.3 eV too high. Nine of the alloy channels weren't compared, SiGe among them. The channel's gap, which the barrier for electrons subtracts, is unchecked, as are the density, the permittivity and the bonds.", "properties": {}}, "caveats": ["The potential feels no long-range field, and it sets where the ions near the interface end up, and so the interface's dipole. Melting eight pairs again in r²SCAN moved their mean barriers by up to 0.7 eV, and the standard errors leave that out.", "A stack has a gap if r²SCAN gives it over 0.3 eV at its one k-point. The others are averaged in, and the mean is unsound if they are the majority.", "By our own rule, a cell is partly crystallised if its cations' strongest Bragg peak is over half a perfect crystal's. Glassy ones have 0.15 to 0.4 of it, and some lie between.", "The hybrid's gaps of these glasses can miss those of real films by about 2 eV either way. Silica's is 9.9 eV against a measured 8.9 (Afanas'ev and Stesmans, 2000)."], "this_stack": {"electron_barrier_ev": 3.923, "hole_barrier_ev": 3.401, "r2scan_gap_at_one_k_point_ev": 1.196}, "mean_of_all_stacks": {"electron_barrier_ev": 4.222, "hole_barrier_ev": 3.103, "percent_with_a_gap": 100.0}, "partly_crystallised": false, "strongest_bragg_peak_of_the_cations": 0.174, "mean_atom_of_the_channel_faces": {"bonds_to_insulator_anions": 2.625, "bonds_to_insulator_cations": 0.188, "bonds_along_the_face": 0.0, "share_with_under_four_bonds": 0.062}, "largest_force_left_ev_angstrom": 0.059, "quench_ps": 13.8, "structure_from_learned_potential": {"lattice_angstrom": [[12.219, 0.0, 0.0], [0.0, 12.219, 0.0], [0.0, 0.0, 34.098]], "sites_fractional": [["In", 0.0232, 0.9988, 0.4541], ["In", 0.2576, 0.2352, 0.4457], ["In", 0.9905, 0.5153, 0.4402], ["In", 0.2207, 0.7258, 0.4488], ["In", 0.5383, 0.0285, 0.4483], ["In", 0.7736, 0.2577, 0.4457], ["In", 0.53, 0.4769, 0.444], ["In", 0.7377, 0.7238, 0.4603], ["As", 0.1265, 0.3743, 0.4065], ["As", 0.3862, 0.1215, 0.4002], ["As", 0.1257, 0.8703, 0.4012], ["As", 0.3832, 0.622, 0.4105], ["As", 0.6459, 0.367, 0.3951], ["As", 0.8928, 0.1176, 0.4066], ["As", 0.6314, 0.8672, 0.4099], ["As", 0.8628, 0.6425, 0.4008], ["In", 0.0034, 0.2507, 0.3589], ["In", 0.2512, 0.9993, 0.3585], ["In", 0.0004, 0.7536, 0.357], ["In", 0.2559, 0.5021, 0.3609], ["In", 0.5017, 0.2512, 0.3566], ["In", 0.7521, 0.9973, 0.3613], ["In", 0.4988, 0.753, 0.3614], ["In", 0.7552, 0.5081, 0.3557], ["As", 0.125, 0.125, 0.3135], ["As", 0.375, 0.375, 0.3135], ["As", 0.125, 0.625, 0.3135], ["As", 0.375, 0.875, 0.3135], ["As", 0.625, 0.125, 0.3135], ["As", 0.875, 0.375, 0.3135], ["As", 0.625, 0.625, 0.3135], ["As", 0.875, 0.875, 0.3135], ["In", 0.0, 0.0, 0.2688], ["In", 0.25, 0.25, 0.2688], ["In", 0.0, 0.5, 0.2688], ["In", 0.25, 0.75, 0.2688], ["In", 0.5, 0.0, 0.2688], ["In", 0.75, 0.25, 0.2688], ["In", 0.5, 0.5, 0.2688], ["In", 0.75, 0.75, 0.2688], ["As", 0.125, 0.375, 0.224], ["As", 0.375, 0.125, 0.224], ["As", 0.125, 0.875, 0.224], ["As", 0.375, 0.625, 0.224], ["As", 0.625, 0.375, 0.224], ["As", 0.875, 0.125, 0.224], ["As", 0.625, 0.875, 0.224], ["As", 0.875, 0.625, 0.224], ["In", 0.0, 0.25, 0.1792], ["In", 0.25, 0.0, 0.1792], ["In", 0.0, 0.75, 0.1792], ["In", 0.25, 0.5, 0.1792], ["In", 0.5, 0.25, 0.1792], ["In", 0.75, 0.0, 0.1792], ["In", 0.5, 0.75, 0.1792], ["In", 0.75, 0.5, 0.1792], ["As", 0.125, 0.125, 0.1344], ["As", 0.375, 0.375, 0.1344], ["As", 0.125, 0.625, 0.1344], ["As", 0.375, 0.875, 0.1344], ["As", 0.625, 0.125, 0.1344], ["As", 0.875, 0.375, 0.1344], ["As", 0.625, 0.625, 0.1344], ["As", 0.875, 0.875, 0.1344], ["In", 0.9904, 0.0098, 0.092], ["In", 0.2543, 0.2468, 0.0883], ["In", 0.001, 0.5012, 0.0911], ["In", 0.2547, 0.7426, 0.0865], ["In", 0.5042, 0.9959, 0.0896], ["In", 0.7552, 0.244, 0.0923], ["In", 0.5043, 0.4929, 0.0919], ["In", 0.7563, 0.7467, 0.0886], ["As", 0.1148, 0.3709, 0.0446], ["As", 0.3989, 0.1348, 0.0446], ["As", 0.1138, 0.8832, 0.0509], ["As", 0.3823, 0.6019, 0.0436], ["As", 0.6234, 0.359, 0.0491], ["As", 0.8588, 0.1152, 0.0444], ["As", 0.6239, 0.8655, 0.0412], ["As", 0.8993, 0.6369, 0.0444], ["In", 0.9734, 0.2497, 0.0024], ["In", 0.2723, 0.9884, 0.0141], ["In", 0.9926, 0.8169, 0.9918], ["In", 0.2376, 0.4933, 0.9986], ["In", 0.5406, 0.2451, 0.989], ["In", 0.7299, 0.9938, 0.9913], ["In", 0.5222, 0.71, 0.9989], ["In", 0.7489, 0.5074, 0.0209], ["O", 0.2783, 0.8264, 0.6238], ["O", 0.4688, 0.9818, 0.9335], ["O", 0.1293, 0.6551, 0.6335], ["O", 0.712, 0.9791, 0.8159], ["Si", 0.7967, 0.0395, 0.7869], ["O", 0.2616, 0.8613, 0.4887], ["O", 0.2061, 0.3591, 0.7471], ["O", 0.7367, 0.4522, 0.9], ["O", 0.2845, 0.2786, 0.8148], ["Hf", 0.0333, 0.7146, 0.5209], ["Hf", 0.4724, 0.8688, 0.7313], ["O", 0.2262, 0.0611, 0.9612], ["Si", 0.8062, 0.7952, 0.9252], ["O", 0.1358, 0.4488, 0.8154], ["Hf", 0.5479, 0.8586, 0.9113], ["O", 0.5786, 0.0367, 0.517], ["O", 0.4343, 0.1534, 0.8366], ["Si", 0.281, 0.9293, 0.6563], ["O", 0.0049, 0.0946, 0.512], ["Hf", 0.2273, 0.533, 0.5514], ["Si", 0.3469, 0.6483, 0.7095], ["O", 0.133, 0.9948, 0.8509], ["Hf", 0.0154, 0.962, 0.5538], ["O", 0.5336, 0.2856, 0.8025], ["O", 0.8324, 0.0992, 0.9141], ["Si", 0.754, 0.4646, 0.4949], ["Hf", 0.068, 0.8358, 0.8367], ["O", 0.9783, 0.665, 0.5781], ["O", 0.5442, 0.7129, 0.9379], ["O", 0.8694, 0.7022, 0.5129], ["O", 0.9229, 0.0645, 0.7983], ["Si", 0.621, 0.3829, 0.7875], ["Si", 0.7479, 0.8857, 0.7207], ["O", 0.3899, 0.0287, 0.4918], ["O", 0.1057, 0.5218, 0.7121], ["Hf", 0.7631, 0.1187, 0.6046], ["Hf", 0.8225, 0.8447, 0.6235], ["Hf", 0.624, 0.2086, 0.5177], ["O", 0.3271, 0.5224, 0.723], ["Hf", 0.0042, 0.2942, 0.9095], ["O", 0.8815, 0.5067, 0.8442], ["O", 0.6474, 0.5815, 0.9818], ["Si", 0.3067, 0.731, 0.888], ["O", 0.8957, 0.3558, 0.7868], ["Si", 0.0024, 0.6217, 0.6219], ["Hf", 0.27, 0.1124, 0.5863], ["O", 0.3625, 0.911, 0.6925], ["O", 0.8948, 0.9637, 0.9713], ["Hf", 0.5959, 0.1031, 0.8212], ["O", 0.8847, 0.2537, 0.7225], ["O", 0.2091, 0.8201, 0.8797], ["O", 0.4151, 0.1975, 0.9506], ["O", 0.3329, 0.642, 0.7992], ["O", 0.4243, 0.8817, 0.5474], ["O", 0.8972, 0.104, 0.5714], ["O", 0.8794, 0.2951, 0.9507], ["O", 0.9293, 0.8363, 0.8069], ["Si", 0.2596, 0.9949, 0.4927], ["O", 0.0114, 0.1831, 0.8643], ["Si", 0.1838, 0.3519, 0.6304], ["Si", 0.9077, 0.9972, 0.9242], ["Si", 0.2535, 0.6942, 0.6283], ["O", 0.6288, 0.3454, 0.9497], ["Hf", 0.345, 0.4505, 0.8965], ["Si", 0.7891, 0.7804, 0.5416], ["O", 0.8742, 0.7399, 0.9601], ["O", 0.7571, 0.6914, 0.8991], ["O", 0.2963, 0.6598, 0.5845], ["Si", 0.6927, 0.6993, 0.8557], ["O", 0.1823, 0.6495, 0.9843], ["O", 0.6601, 0.1935, 0.5737], ["Hf", 0.5014, 0.8646, 0.8209], ["O", 0.6185, 0.892, 0.7115], ["O", 0.1881, 0.0641, 0.4621], ["O", 0.8578, 0.425, 0.4668], ["Hf", 0.7303, 0.2374, 0.9231], ["O", 0.9771, 0.9079, 0.6195], ["O", 0.7698, 0.7923, 0.7538], ["O", 0.6709, 0.361, 0.4937], ["Hf", 0.1833, 0.9649, 0.9133], ["O", 0.2742, 0.2554, 0.5058], ["O", 0.0656, 0.6567, 0.4656], ["O", 0.776, 0.6885, 0.82], ["O", 0.3282, 0.6482, 0.6625], ["O", 0.8838, 0.8811, 0.8998], ["O", 0.6939, 0.406, 0.8263], ["O", 0.6178, 0.176, 0.8809], ["O", 0.4835, 0.2801, 0.5272], ["Si", 0.1781, 0.3416, 0.7926], ["Hf", 0.0359, 0.5343, 0.8515], ["O", 0.2247, 0.6761, 0.5166], ["Si", 0.416, 0.2927, 0.8336], ["O", 0.0657, 0.3061, 0.6445], ["O", 0.7006, 0.8745, 0.9387], ["O", 0.8629, 0.4653, 0.7184], ["Hf", 0.6206, 0.5467, 0.9253], ["O", 0.4137, 0.4352, 0.8379], ["Hf", 0.9604, 0.5884, 0.7129], ["O", 0.2755, 0.3945, 0.9484], ["O", 0.3169, 0.0357, 0.6331], ["O", 0.6004, 0.6019, 0.8613], ["O", 0.9319, 0.6576, 0.7638], ["Hf", 0.2759, 0.8088, 0.5484], ["O", 0.7274, 0.9701, 0.6201], ["O", 0.8057, 0.4876, 0.5379], ["Si", 0.7891, 0.4225, 0.858], ["O", 0.3234, 0.8245, 0.0026], ["O", 0.0931, 0.2377, 0.7996], ["O", 0.0399, 0.6903, 0.8596], ["O", 0.6663, 0.1375, 0.9673], ["O", 0.5265, 0.9877, 0.8624], ["O", 0.2871, 0.6016, 0.8796], ["O", 0.4596, 0.7083, 0.7202], ["O", 0.366, 0.8468, 0.7814], ["Hf", 0.4804, 0.5861, 0.8138], ["O", 0.0383, 0.4477, 0.8995], ["O", 0.9354, 0.6651, 0.6605], ["O", 0.8123, 0.8513, 0.6817], ["O", 0.9672, 0.4932, 0.6174], ["O", 0.2194, 0.0046, 0.5387], ["Hf", 0.2525, 0.2198, 0.9389], ["O", 0.4186, 0.0915, 0.5659], ["O", 0.8689, 0.883, 0.5569], ["O", 0.8115, 0.2291, 0.6415], ["O", 0.8447, 0.3002, 0.8683], ["O", 0.0368, 0.0194, 0.9189], ["O", 0.7529, 0.7394, 0.5853], ["O", 0.1524, 0.9399, 0.6687], ["Si", 0.2188, 0.4506, 0.7126], ["Si", 0.2441, 0.7603, 0.9717], ["Si", 0.3792, 0.3374, 0.5079], ["O", 0.3979, 0.2906, 0.8837], ["O", 0.3268, 0.7429, 0.9349], ["O", 0.6325, 0.8163, 0.8603], ["O", 0.3467, 0.4495, 0.5314], ["Hf", 0.9153, 0.2182, 0.8166], ["O", 0.4045, 0.3728, 0.4625], ["Hf", 0.4622, 0.1191, 0.8979], ["O", 0.2516, 0.7193, 0.732], ["Si", 0.4605, 0.0041, 0.5344], ["O", 0.1168, 0.8239, 0.5608], ["O", 0.7487, 0.1678, 0.7985], ["Si", 0.0588, 0.9943, 0.641], ["O", 0.146, 0.8446, 0.9564], ["O", 0.0922, 0.2434, 0.9576], ["O", 0.4699, 0.5001, 0.923], ["O", 0.9642, 0.2988, 0.5476], ["O", 0.1794, 0.4496, 0.5979], ["O", 0.2822, 0.0963, 0.8923], ["Si", 0.9185, 0.1818, 0.5319], ["O", 0.0208, 0.8792, 0.5], ["O", 0.8078, 0.1951, 0.5066], ["O", 0.1632, 0.7867, 0.7961], ["O", 0.4178, 0.7854, 0.8686], ["O", 0.1103, 0.0485, 0.6007], ["Si", 0.8526, 0.7454, 0.7864], ["O", 0.9895, 0.0771, 0.6676], ["O", 0.7871, 0.0009, 0.7414], ["O", 0.242, 0.3938, 0.6707], ["O", 0.1757, 0.2748, 0.8895], ["Si", 0.8332, 0.3581, 0.7449], ["Hf", 0.9495, 0.4562, 0.5609], ["Si", 0.2766, 0.7461, 0.778], ["O", 0.5518, 0.4902, 0.7765], ["O", 0.7006, 0.3513, 0.7514], ["Hf", 0.1683, 0.1561, 0.8475], ["O", 0.0697, 0.5254, 0.5299], ["O", 0.6278, 0.167, 0.4589], ["O", 0.5489, 0.7274, 0.797], ["O", 0.676, 0.5625, 0.4756], ["Hf", 0.9453, 0.2291, 0.6704], ["O", 0.5216, 0.9852, 0.781], ["O", 0.6945, 0.8085, 0.5104], ["O", 0.2532, 0.2566, 0.6092]]}, "structure_after_r2scan": {"lattice_angstrom": [[12.219, 0.0, 0.0], [0.0, 12.219, 0.0], [0.0, 0.0, 34.098]], "sites_fractional": [["In", 0.0145, 0.0043, 0.4524], ["In", 0.2524, 0.2317, 0.4438], ["In", 0.998, 0.5047, 0.4515], ["In", 0.2205, 0.7341, 0.4458], ["In", 0.5335, 0.0264, 0.4487], ["In", 0.7647, 0.2571, 0.445], ["In", 0.5306, 0.4732, 0.4469], ["In", 0.7382, 0.7206, 0.4602], ["As", 0.1239, 0.3741, 0.4072], ["As", 0.385, 0.1185, 0.4001], ["As", 0.1199, 0.8749, 0.3997], ["As", 0.3834, 0.6211, 0.4113], ["As", 0.6411, 0.3693, 0.3947], ["As", 0.8856, 0.1194, 0.4054], ["As", 0.6308, 0.8656, 0.4102], ["As", 0.8715, 0.6302, 0.405], ["In", 0.0023, 0.2515, 0.3591], ["In", 0.2501, 0.9984, 0.3581], ["In", 0.9958, 0.748, 0.3584], ["In", 0.2545, 0.5017, 0.3618], ["In", 0.4998, 0.2504, 0.357], ["In", 0.7492, 0.9951, 0.3611], ["In", 0.498, 0.7512, 0.3617], ["In", 0.7573, 0.5098, 0.3572], ["As", 0.125, 0.125, 0.3135], ["As", 0.375, 0.375, 0.3135], ["As", 0.125, 0.625, 0.3135], ["As", 0.375, 0.875, 0.3135], ["As", 0.625, 0.125, 0.3135], ["As", 0.875, 0.375, 0.3135], ["As", 0.625, 0.625, 0.3135], ["As", 0.875, 0.875, 0.3135], ["In", 0.0, 0.0, 0.2688], ["In", 0.25, 0.25, 0.2688], ["In", 0.0, 0.5, 0.2688], ["In", 0.25, 0.75, 0.2688], ["In", 0.5, 0.0, 0.2688], ["In", 0.75, 0.25, 0.2688], ["In", 0.5, 0.5, 0.2688], ["In", 0.75, 0.75, 0.2688], ["As", 0.125, 0.375, 0.224], ["As", 0.375, 0.125, 0.224], ["As", 0.125, 0.875, 0.224], ["As", 0.375, 0.625, 0.224], ["As", 0.625, 0.375, 0.224], ["As", 0.875, 0.125, 0.224], ["As", 0.625, 0.875, 0.224], ["As", 0.875, 0.625, 0.224], ["In", 0.0, 0.25, 0.1792], ["In", 0.25, 0.0, 0.1792], ["In", 0.0, 0.75, 0.1792], ["In", 0.25, 0.5, 0.1792], ["In", 0.5, 0.25, 0.1792], ["In", 0.75, 0.0, 0.1792], ["In", 0.5, 0.75, 0.1792], ["In", 0.75, 0.5, 0.1792], ["As", 0.125, 0.125, 0.1344], ["As", 0.375, 0.375, 0.1344], ["As", 0.125, 0.625, 0.1344], ["As", 0.375, 0.875, 0.1344], ["As", 0.625, 0.125, 0.1344], ["As", 0.875, 0.375, 0.1344], ["As", 0.625, 0.625, 0.1344], ["As", 0.875, 0.875, 0.1344], ["In", 0.9941, 0.0068, 0.0912], ["In", 0.2519, 0.2483, 0.0877], ["In", 0.995, 0.5061, 0.0897], ["In", 0.2534, 0.7422, 0.0876], ["In", 0.5032, 0.9986, 0.0886], ["In", 0.7484, 0.2511, 0.0905], ["In", 0.5026, 0.4948, 0.0897], ["In", 0.7487, 0.753, 0.088], ["As", 0.1097, 0.3733, 0.0435], ["As", 0.3959, 0.1366, 0.0426], ["As", 0.1178, 0.8799, 0.0491], ["As", 0.3777, 0.6069, 0.0418], ["As", 0.6253, 0.37, 0.0428], ["As", 0.8604, 0.119, 0.0452], ["As", 0.6201, 0.8709, 0.0388], ["As", 0.8903, 0.6452, 0.0424], ["In", 0.9659, 0.2552, 0.001], ["In", 0.2735, 0.9847, 0.0114], ["In", 0.9956, 0.8058, 0.9911], ["In", 0.2296, 0.4984, 0.9974], ["In", 0.5355, 0.2448, 0.9864], ["In", 0.7409, 0.0027, 0.9926], ["In", 0.4921, 0.7362, 0.9947], ["In", 0.7353, 0.5319, 0.0114], ["O", 0.2712, 0.8175, 0.6215], ["O", 0.4968, 0.0158, 0.9352], ["O", 0.1207, 0.6478, 0.6356], ["O", 0.7085, 0.9811, 0.8183], ["Si", 0.7897, 0.0393, 0.7871], ["O", 0.2454, 0.8627, 0.4903], ["O", 0.1785, 0.3566, 0.7418], ["O", 0.7457, 0.4698, 0.8969], ["O", 0.2759, 0.2784, 0.8097], ["Hf", 0.0301, 0.728, 0.5155], ["Hf", 0.4669, 0.8477, 0.7331], ["O", 0.2274, 0.0579, 0.9591], ["Si", 0.8183, 0.7993, 0.9215], ["O", 0.1276, 0.4446, 0.8131], ["Hf", 0.5732, 0.8926, 0.9115], ["O", 0.5649, 0.0335, 0.5147], ["O", 0.4289, 0.1592, 0.8324], ["Si", 0.2793, 0.9182, 0.656], ["O", 0.9926, 0.0951, 0.5112], ["Hf", 0.2043, 0.5276, 0.5452], ["Si", 0.3317, 0.6406, 0.7069], ["O", 0.1262, 0.9988, 0.8487], ["Hf", 0.0099, 0.9657, 0.554], ["O", 0.5262, 0.3006, 0.8012], ["O", 0.8306, 0.0968, 0.9126], ["Si", 0.7495, 0.4608, 0.4956], ["Hf", 0.0498, 0.8403, 0.834], ["O", 0.0104, 0.6342, 0.5705], ["O", 0.5132, 0.7702, 0.9373], ["O", 0.87, 0.6938, 0.5113], ["O", 0.9158, 0.0675, 0.7981], ["Si", 0.614, 0.3983, 0.7878], ["Si", 0.7332, 0.8834, 0.7216], ["O", 0.3751, 0.028, 0.4914], ["O", 0.0785, 0.5285, 0.7105], ["Hf", 0.7449, 0.0934, 0.6022], ["Hf", 0.8239, 0.825, 0.6266], ["Hf", 0.6128, 0.2091, 0.5174], ["O", 0.3003, 0.5161, 0.7188], ["Hf", 0.001, 0.3008, 0.9082], ["O", 0.8967, 0.5016, 0.8412], ["O", 0.6253, 0.5842, 0.9699], ["Si", 0.2765, 0.7109, 0.8822], ["O", 0.8862, 0.3554, 0.7825], ["Si", 0.999, 0.6157, 0.6182], ["Hf", 0.2597, 0.1091, 0.5877], ["O", 0.3624, 0.8939, 0.6911], ["O", 0.9043, 0.9651, 0.9706], ["Hf", 0.5869, 0.0979, 0.8183], ["O", 0.8658, 0.2637, 0.7172], ["O", 0.2004, 0.8208, 0.876], ["O", 0.4071, 0.2115, 0.9477], ["O", 0.3092, 0.6377, 0.7914], ["O", 0.411, 0.8807, 0.5464], ["O", 0.8821, 0.093, 0.5699], ["O", 0.8728, 0.2975, 0.948], ["O", 0.9085, 0.8361, 0.8058], ["Si", 0.245, 0.9971, 0.4933], ["O", 0.0087, 0.1937, 0.8622], ["Si", 0.1521, 0.3469, 0.6248], ["Si", 0.9146, 0.0012, 0.9241], ["Si", 0.2445, 0.6853, 0.6268], ["O", 0.612, 0.3469, 0.939], ["Hf", 0.3149, 0.4434, 0.8923], ["Si", 0.7915, 0.7681, 0.5421], ["O", 0.8845, 0.7354, 0.9546], ["O", 0.7557, 0.711, 0.8943], ["O", 0.2764, 0.6476, 0.5825], ["Si", 0.677, 0.7001, 0.8556], ["O", 0.1644, 0.6571, 0.9867], ["O", 0.6437, 0.1751, 0.5725], ["Hf", 0.4665, 0.8612, 0.8224], ["O", 0.6055, 0.8928, 0.7103], ["O", 0.1782, 0.0649, 0.4609], ["O", 0.8472, 0.4154, 0.4659], ["Hf", 0.7308, 0.2307, 0.9198], ["O", 0.9689, 0.9048, 0.6219], ["O", 0.7419, 0.7926, 0.756], ["O", 0.6578, 0.3643, 0.4954], ["Hf", 0.1788, 0.9665, 0.9099], ["O", 0.2648, 0.2557, 0.5034], ["O", 0.0641, 0.6692, 0.4619], ["O", 0.7567, 0.6818, 0.8186], ["O", 0.3241, 0.6396, 0.6594], ["O", 0.9002, 0.8867, 0.8977], ["O", 0.6949, 0.4151, 0.825], ["O", 0.6163, 0.1698, 0.878], ["O", 0.4721, 0.2806, 0.5272], ["Si", 0.1662, 0.3399, 0.7884], ["Hf", 0.0494, 0.5414, 0.8527], ["O", 0.2121, 0.6736, 0.5147], ["Si", 0.4081, 0.3001, 0.8289], ["O", 0.036, 0.2937, 0.6369], ["O", 0.7217, 0.8858, 0.9378], ["O", 0.8442, 0.4759, 0.7159], ["Hf", 0.6001, 0.5073, 0.9201], ["O", 0.3895, 0.4426, 0.8333], ["Hf", 0.9369, 0.6001, 0.7081], ["O", 0.2641, 0.3949, 0.948], ["O", 0.311, 0.027, 0.6328], ["O", 0.5882, 0.6009, 0.8615], ["O", 0.9102, 0.6653, 0.759], ["Hf", 0.2675, 0.8007, 0.5492], ["O", 0.7204, 0.9434, 0.6182], ["O", 0.8087, 0.4829, 0.5373], ["Si", 0.7942, 0.4308, 0.8554], ["O", 0.3245, 0.8237, 0.9915], ["O", 0.0839, 0.2346, 0.7966], ["O", 0.0257, 0.6983, 0.858], ["O", 0.6742, 0.1493, 0.9676], ["O", 0.501, 0.9864, 0.862], ["O", 0.2281, 0.5863, 0.8732], ["O", 0.4479, 0.6908, 0.7187], ["O", 0.3393, 0.8491, 0.7785], ["Hf", 0.4555, 0.5974, 0.8141], ["O", 0.0406, 0.4524, 0.9006], ["O", 0.9224, 0.6777, 0.6516], ["O", 0.8036, 0.8403, 0.6848], ["O", 0.9467, 0.494, 0.6174], ["O", 0.2014, 0.0153, 0.5385], ["Hf", 0.2436, 0.2193, 0.9392], ["O", 0.4057, 0.0907, 0.5648], ["O", 0.876, 0.8667, 0.5569], ["O", 0.7928, 0.1949, 0.6416], ["O", 0.8381, 0.303, 0.8665], ["O", 0.0398, 0.0373, 0.9177], ["O", 0.7652, 0.7192, 0.5854], ["O", 0.1505, 0.928, 0.6687], ["Si", 0.188, 0.4521, 0.7084], ["Si", 0.2329, 0.7549, 0.9662], ["Si", 0.369, 0.3374, 0.5069], ["O", 0.398, 0.298, 0.8789], ["O", 0.2995, 0.707, 0.929], ["O", 0.6051, 0.8129, 0.8575], ["O", 0.3312, 0.4491, 0.53], ["Hf", 0.9089, 0.2231, 0.8143], ["O", 0.399, 0.374, 0.462], ["Hf", 0.4557, 0.1314, 0.8949], ["O", 0.2369, 0.7201, 0.7262], ["Si", 0.4467, 0.0035, 0.5331], ["O", 0.1107, 0.8271, 0.5596], ["O", 0.7374, 0.1668, 0.7951], ["Si", 0.0544, 0.9868, 0.6435], ["O", 0.1406, 0.8451, 0.952], ["O", 0.0843, 0.2446, 0.9564], ["O", 0.4385, 0.5129, 0.9138], ["O", 0.9518, 0.2909, 0.549], ["O", 0.137, 0.4359, 0.5886], ["O", 0.2772, 0.0999, 0.8905], ["Si", 0.9042, 0.1773, 0.5319], ["O", 0.0125, 0.8868, 0.4981], ["O", 0.7943, 0.1939, 0.5065], ["O", 0.139, 0.7844, 0.7919], ["O", 0.3863, 0.7339, 0.8564], ["O", 0.1017, 0.0445, 0.6028], ["Si", 0.8313, 0.7442, 0.7858], ["O", 0.9916, 0.07, 0.672], ["O", 0.7777, 0.9972, 0.742], ["O", 0.2004, 0.4029, 0.6646], ["O", 0.1777, 0.2809, 0.8882], ["Si", 0.8186, 0.3661, 0.7417], ["Hf", 0.9534, 0.4499, 0.5599], ["Si", 0.2531, 0.7461, 0.7731], ["O", 0.5451, 0.5068, 0.7793], ["O", 0.6875, 0.363, 0.7503], ["Hf", 0.1629, 0.1598, 0.8454], ["O", 0.0599, 0.4946, 0.5151], ["O", 0.6178, 0.169, 0.4584], ["O", 0.5207, 0.7394, 0.7906], ["O", 0.6751, 0.5615, 0.4762], ["Hf", 0.9277, 0.215, 0.6682], ["O", 0.5103, 0.9774, 0.7829], ["O", 0.6953, 0.8, 0.5121], ["O", 0.2355, 0.2563, 0.6079]]}, "definitions": "The barrier for holes is the channel's valence edge less the insulator's, and that for electrons is the insulator's conduction edge less the channel's. By our own rule, the glass's valence edge passes over one filled level for every 20 anions, which in oxides usually puts it 0.2 to 0.7 eV under the highest, and with nitrogen can put it further. Its conduction edge passes over up to as many empty levels that are spread over fewer than ten atoms.", "run_times": ["r²SCAN and HSE06 on the channel's crystal in our DFT code (8 atoms): 52 s on 16 vCPUs (AMD EPYC).", "melt, quench and vibrations of the glass with PET-MAD, 6 runs (108 atoms): 848 to 2,033 s each on 4 vCPUs (AMD EPYC, Intel Xeon).", "r²SCAN relaxation of the glass in our DFT code, 6 runs (108 atoms): 125 to 521 s each on 16 vCPUs (AMD EPYC, Intel Xeon).", "levels of the glass in our DFT code, once with HSE06 and twice with dielectric-dependent PBE0, 6 runs (108 atoms): 339 to 556 s each on 16 vCPUs (AMD EPYC).", "melt and quench of the insulator on the channel with PET-MAD, 10 runs (262 atoms): 692 to 3,668 s each on 16 vCPUs (AMD EPYC, Intel Xeon).", "r²SCAN relaxation of the stack in our DFT code, 10 runs (262 atoms): 321 to 1,070 s each on 16 vCPUs (AMD EPYC, Intel Xeon)."]}